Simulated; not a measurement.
{"formula": "La4MnOS6", "space_group": "P6_3mc", "property": "surface energy and band edges", "of": {"face": "(1 1 -2 0)", "termination": "S, with LaS at 1.06 Å and La2MnOS2 at 3.00 Å beneath it as cut"}, "method": {"name": "r²SCAN on a slab, with HSE06 for the band edges that are marked so", "program": "dft", "known_error": "Magnets with a gap are untested, and on ten faces of other crystals ionisation energies were on average 0.8 eV too low in r²SCAN and 0.4 eV off in HSE06, and up to 1.7 and 1.1 too low."}, "notes": ["Those differ slightly, which adds to the error of any difference between the runs, and can by itself fail a check.", "The slab was started in the crystal's magnetic order, and no other was tried at the face.", "The band edges are the crystal's own, and leave out the face's states in the gap.", "The moments are sizes, for each element's outermost atoms, however deep those lie. Each is within a sphere whose radius is about 0.4 of its atom's shortest bond, so a change in that bond at the face changes the value by that alone.", "The cut isn't flat, but goes round some atoms.", "The cut breaks 14.2 La–S (2.93 to 3.26 Å), 7.1 Mn–S (2.50 to 2.83 Å) and 3.5 La–Mn (3.50 Å) bonds per nm², for the two new faces together.", "The La–Mn pairs were taken for bonds by their distances alone. Here those atoms are at most weakly bonded to each other, so those pairs are better read as contacts.", "The slab's atoms weren't shaken in DFT, so any distortion that orders the orbitals at the face may have been missed. In our tests with a U on six faces whose ions have a choice of orbitals, shaking lowered two surface energies, by 12 and 23%.", "The slab is bare and stoichiometric. A learned potential (PET-OMat) chose its cut and starting positions, from which r²SCAN relaxed it, with its middle held. A reconstruction may have been missed.", "The remaining notes are on the crystal's structure and ground state.", "r²SCAN can choose the wrong magnetic order, or give one to a crystal that really has none."], "caution": "The crystal's structure or ground state is in some doubt; see the notes after the results.", "values": {"surface_energy_J_per_m2": 0.75, "ionisation_energy_eV": 6.1, "electron_affinity_eV": 3.98, "ionisation_energy_hse06_eV": 6.64, "electron_affinity_hse06_eV": 3.49, "gap_at_face_eV": 1.94, "filled_surface_states_above_valence_top_eV": 0.18, "tensile_surface_stress_averaged_over_directions_N_per_m": 0.1, "outer_atoms_move_out_from_slab_middle_A": {"S": -0.29}, "moment_within_spheres_of_topmost_atoms_μB": {"Mn": 4.14}, "their_moment_within_spheres_in_the_crystal_μB": {"Mn": 4.25}}, "structure": {"cell": {"a": 9.517, "c": 6.855}, "sites": [["La", "2b", "1/3", "2/3", 0], ["La", "6c", 0.1975, 0.8025, 0.4672], ["Mn", "2a", 0, 0, 0.2804], ["O", "2b", "1/3", "2/3", 0.3459], ["S", "6c", 0.1231, 0.8769, 0.0679], ["S", "6c", 0.4693, 0.5307, 0.7453]], "relaxed_in": "r²SCAN", "starting_structure": "a measured one from the Crystallography Open Database", "slab": {"atoms": 120, "thickness_A": 23.8, "surface_cell": {"a": 6.85, "b": 16.48, "gamma": 90.0}}}, "ground_state": {"method": "r²SCAN", "program": "dft", "energy_above_hull_meV_per_atom": 15, "magnetic_order": "antiferromagnetic"}, "notes_on_the_results": {"notes": ["The remaining notes are on the crystal's structure and ground state.", "Without a U, the gap in r²SCAN of a compound with moments on an open d shell can be several times too narrow."]}, "run_times": {"this_property": ["The learned potential PET-OMat, first guess at the structure, which DFT may not use (24 atoms): 7 s on 4 vCPUs (Intel Xeon).", "The learned potential PET-OMat, screening and relaxations of candidate slabs, 4 runs: from 77 s (at most 96 atoms, 1 face) to 7.2 min (at most 96 atoms, 10 faces) on 16 vCPUs (AMD EPYC), summing to 15 min.", "r²SCAN relaxation in a fixed cell, 6 runs (spin-polarised, cell with vacuum): from 56 s (48 atoms, 4 k-points, 6 steps) to 5.2 min (120 atoms, 3 k-points, 6 steps) on 16 vCPUs (AMD EPYC), summing to 15 min.", "r²SCAN single point, 13 runs (spin-polarised): from 32 s (24 atoms, 45 k-points) to 7.0 min (72 atoms, 9 k-points, cell with vacuum) on 16 vCPUs (AMD EPYC), summing to 30 min.", "r²SCAN single point, 2 runs (24 atoms, spin-polarised): 55 s (3×3×3 k-mesh) and 55 s (36 k-points) on 4 vCPUs (AMD EPYC).", "r²SCAN single point (72 atoms, 36 k-points, spin-polarised, cell with vacuum): 8.6 min on 32 vCPUs (AMD EPYC).", "r²SCAN single point with band energies, 3 runs (spin-polarised, cell with vacuum): from 3.8 min (72 atoms, 9 k-points, bands at 10 k-points) to 14 min (120 atoms, 6 k-points, bands at 17 k-points) on 16 vCPUs (AMD EPYC), summing to 21 min.", "r²SCAN single point with band energies (24 atoms, 3×3×3 k-mesh, bands at 1 k-point, spin-polarised): 56 s on 4 vCPUs (AMD EPYC).", "HSE06 single point with band energies (24 atoms, 3×3×3 k-mesh, bands at 5 k-points, spin-polarised): 6.0 min on 16 vCPUs (Intel Xeon).", "HSE06 single point, unfinished (48 atoms, 4 k-points, spin-polarised, cell with vacuum): 6.0 h on 16 vCPUs (AMD EPYC).", "HSE06 single point, 2 runs (spin-polarised, cell with vacuum): 48 min (48 atoms, 4 k-points) and 52 min (72 atoms, 2 k-points) on 32 vCPUs (AMD EPYC).", "r²SCAN single point (72 atoms, 36 k-points, spin-polarised, cell with vacuum): 2.1 h on 16 vCPUs (AMD EPYC).", "Together these used 210 vCPU-hours.", "These runs were for 4 cuts of its faces together."]}}